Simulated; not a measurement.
{"title": "N₂(g) → N₂*, at two neighbouring top atoms (bare Si and bare Si) on otherwise H-covered 4H-SiC(0001)", "sort": "addition to dangling bonds", "process": "epitaxy on 4H-SiC from the vapour, or its doping, pretreatment or contamination", "equation": "N₂(g) → N₂*", "surface": "H-covered 4H-SiC(0001): the face that ends in Si. Each dangling bond bears H, except at the reacting site. The site is two neighbouring top atoms (Si and Si), which are bare. What it costs to uncover a site isn't counted. In the equation, * marks a group on the surface.", "molecules": ["nitrogen"], "series": [{"series": "addition to dangling bonds, as the reaction changes (crystal: 4H-SiC; face: (0001); cover of the other sites: H; at two neighbouring top atoms (bare Si and bare Si))", "what_changes": "the reaction", "here": "N₂(g) → N₂*"}, {"series": "addition to dangling bonds, as the face changes (reaction: N₂(g) → N₂*; crystal: 4H-SiC; cover of the other sites: H)", "what_changes": "the face", "here": "(0001), at two neighbouring top atoms (bare Si and bare Si)"}], "method": {"slab": "The slab has 8 atomic layers, and was built at the bulk's r²SCAN+rVV10 lattice constants. Its lowest two layers are held, as is the underside's ending of H. The top's reconstruction and cover were chosen, and weren't tested against others. For this record DFT relaxed all but the 36 held atoms of the slab's 118 (Si₄₈C₄₈H₂₂), in a periodic cell of 10.65 by 10.65 Å at 120° (0.98 nm²) that is 25 Å high.", "dft": "Plane-wave PAW DFT in our DFT code, with a cutoff of 510 eV (around which the plane waves fade out), a 2×2 mesh of k-points shifted from Γ by 0.5 and 0.5 of a step, Gaussian smearing of 0.02 eV and a dipole correction. Each gas is one molecule in a box, at the same cutoff. Structures were converged on r²SCAN+rVV10's own forces, to 0.03 eV/Å unless a doubt says otherwise, by our optimiser, in which a learned potential only chooses the next point. Each energy is then a single point with a search for lower electronic states, magnetic ones included. The values in HSE06-D3(BJ), rev-vdW-DF2, RPBE and ωB97M-V are such single points on r²SCAN+rVV10's structures, and not those methods' own minima or saddles. RPBE has no dispersion term, so can put a state that dispersion binds, as it does a large adsorbed molecule, far too high.", "search": "Paths were searched with the potential PET-MAD (PET-MAD-S 1.6, learned from r²SCAN without spin), with D3(BJ) added. From 1 choice of reacting atoms it relaxed 95 poses with the bonds half made, tried to climb from 1 of them to saddles, and drove the bonds from 10 other starts, and found 10 paths, repeats included. 2 of the lowest paths were then tried in DFT. The record gives one that runs downhill from the gas if there is one, and otherwise the lowest, preferring those without side reactions. Each saddle has a negative curvature in DFT, and was followed down on both sides. A lower path, or another reaction altogether, may exist. Any barrier between the gas and the path's start wasn't searched for in DFT.", "zero_point_terms": "They are harmonic, from the vibrations of 14 atoms at and around the reacting bonds, with all the others held. Each is for r²SCAN+rVV10's own states, and needn't suit a method whose value is between others.", "warnings": "The optimiser's points go through the program's interface for dynamics, which can warn of a trajectory's energy whenever the search jumps to an unrelated structure. A real change of electronic state at a given structure shows against its single point, and is then listed as a doubt."}, "known_errors": ["This sort of step missed our check against measurements. Against the measured activation energy of acetylene's sticking on Si(001), with zero-point terms added and the lowest of our mechanisms, r²SCAN+rVV10 was 0.50 eV too low (311% of its size). On the same structures the error was 0.48 eV (302%) in HSE06-D3(BJ), 0.41 eV (255%) in rev-vdW-DF2, 0.01 eV (6%) in RPBE. An apparent activation energy of sticking is only a rough measure of the saddle's energy from the gas.", "In 94 random steps of this kind, a second search with two to four times the tries found a path more than 0.1 eV lower, or one with no barrier, in 6, where barriers averaged 1.0 eV. Six slower ones hadn't ended, and neither search can find a mechanism that wasn't among its routes.", "On our structures, mostly of non-metals, VASP's single points repeated 133 of r²SCAN+rVV10's barriers to 0.008 eV on average (1% of their mean size), and 159 reaction energies to 0.012 eV (1%). A finer k-mesh moved such values by under 0.01 eV on average (under 1%), and by 0.17 eV at most.", "Energies are electronic ones, extrapolated to no smearing, with no zero-point, thermal or entropy terms and no spin–orbit coupling. They hold for this slab and coverage, and the slab's size wasn't varied for this case."], "doubts": ["Some of these results are doubtful; see the notes after them."], "reacting_bonds": {"site_and_mechanism": "one N atom bonds to each site", "bonds_to_form": ["N119–Si5", "N120–Si1"]}, "outcome": "One saddle was found on the path.", "values": [{"quantity": "barrier", "definition": "The energy of the saddle less that of the adsorbed complex. The path itself starts 0.03 eV above the latter, and no barrier between those two was calculated. In HSE06-D3(BJ) and RPBE, another of the path's saddles or minima gives a larger value, which is the one given.", "eV": {"r²SCAN+rVV10": 0.13, "HSE06-D3(BJ)": 0.13, "rev-vdW-DF2": 0.11, "RPBE": 0.22}, "agreement": "The slab's 3 methods with dispersion span 0.02 eV, or 15% of r²SCAN+rVV10's value.", "zero_point_term_to_add_eV": {"r²SCAN+rVV10": -0.02}}, {"quantity": "saddle's energy from the gas", "definition": "The energy of the saddle less that of the reactants apart. It's negative where the saddle lies below the gas's level.", "eV": {"r²SCAN+rVV10": 0.01, "HSE06-D3(BJ)": 0.02, "rev-vdW-DF2": -0.17, "RPBE": 0.26}, "agreement": "The slab's 3 methods with dispersion lie on both sides of zero, and span 0.19 eV.", "zero_point_term_to_add_eV": {"r²SCAN+rVV10": 0.02}}, {"quantity": "reverse barrier", "definition": "The energy of the saddle less that of the path's end.", "eV": {"r²SCAN+rVV10": 0.64, "HSE06-D3(BJ)": 0.74, "rev-vdW-DF2": 0.63, "RPBE": 0.46}, "agreement": "The slab's 3 methods with dispersion span 0.11 eV, or 17% of r²SCAN+rVV10's value.", "zero_point_term_to_add_eV": {"r²SCAN+rVV10": -0.06}}, {"quantity": "largest rise", "definition": "Each method's own largest rise from one state to a later one, between the reactants and the products, among the states that it calculated. In r²SCAN+rVV10 it's from the adsorbed complex to the saddle.", "eV": {"r²SCAN+rVV10": 0.13, "HSE06-D3(BJ)": 0.13, "rev-vdW-DF2": 0.19, "RPBE": 0.26}, "agreement": "The slab's 3 methods with dispersion span 0.06 eV, or 46% of r²SCAN+rVV10's value.", "zero_point_term_to_add_eV": {"r²SCAN+rVV10": -0.02}}, {"quantity": "adsorption energy", "definition": "The energy of the path's start less that of the reactants apart. It's negative where the gas binds, before it reacts. Only places near the reacting sites were searched.", "eV": {"r²SCAN+rVV10": -0.08, "HSE06-D3(BJ)": -0.11, "rev-vdW-DF2": -0.09, "RPBE": 0.04}, "agreement": "The slab's 3 methods with dispersion agree on the sign, and span 0.03 eV. RPBE, without dispersion, has the opposite sign to r²SCAN+rVV10.", "zero_point_term_to_add_eV": {"r²SCAN+rVV10": 0.01}}, {"quantity": "reaction energy", "definition": "The energy of the path's end less that of the reactants apart. It's negative where the step releases energy. The product is the minimum in which this path ends, and may not be the lowest.", "eV": {"r²SCAN+rVV10": -0.63, "HSE06-D3(BJ)": -0.72, "rev-vdW-DF2": -0.8, "RPBE": -0.21}, "agreement": "The slab's 3 methods with dispersion agree on the sign, and span 0.17 eV, or 27% of r²SCAN+rVV10's value. RPBE, without dispersion, has the same sign as r²SCAN+rVV10.", "zero_point_term_to_add_eV": {"r²SCAN+rVV10": 0.08}}], "rate_constants": {"about": "log₁₀ of rates in s⁻¹ over one saddle at one site, by harmonic transition-state theory. Each takes its method's energies, and r²SCAN+rVV10's quantum vibrations of the atoms that the zero-point terms cover, with those under 50 cm⁻¹ raised to that. The spread is that of the methods with dispersion. It isn't the whole error, since tunnelling, other paths, anharmonic motion and the other atoms' entropy are left out. None is given where a barrier is too low for the theory, or from a molecule that the method binds by under 3kT. They haven't been checked against measurements, and aren't rates of growth or etching.", "tables": [{"of": "From the gas over the saddle. It's for a free site and an ideal gas at 1 Torr, and holds while adsorbed molecules mostly desorb again. None is given where they would mostly fill the site.", "rates": [{"celsius": 1100, "log10_per_second": {"r²SCAN+rVV10": 3.5, "HSE06-D3(BJ)": 3.5, "rev-vdW-DF2": 4.1, "RPBE": 2.6}, "spread_in_decades": 0.6}, {"celsius": 1350, "log10_per_second": {"r²SCAN+rVV10": 3.6, "HSE06-D3(BJ)": 3.6, "rev-vdW-DF2": 4.1, "RPBE": 2.8}, "spread_in_decades": 0.5}, {"celsius": 1600, "log10_per_second": {"r²SCAN+rVV10": 3.7, "HSE06-D3(BJ)": 3.7, "rev-vdW-DF2": 4.2, "RPBE": 3.0}, "spread_in_decades": 0.5}]}, {"of": "Backwards from the path's end over the saddle.", "rates": [{"celsius": 1100, "log10_per_second": {"r²SCAN+rVV10": 12.4, "HSE06-D3(BJ)": 12.0, "rev-vdW-DF2": 12.4, "RPBE": null}, "spread_in_decades": 0.4}, {"celsius": 1350, "log10_per_second": {"r²SCAN+rVV10": null, "HSE06-D3(BJ)": 12.5, "rev-vdW-DF2": null, "RPBE": null}}]}]}, "notes": ["In the potential, 1 of the 10 paths that were found reached the product with no saddle."], "states": {"about": "All of these are r²SCAN+rVV10's, unless a key names another method. An atom's number is its place in the cell, and a bonded neighbour is any atom within about 1.3 times the sum of the covalent radii, which at a saddle can be a mere contact. Energies count from the surface before the step, with any arriving gas far away. An imaginary wavenumber is from DFT's curvature along a direction that the optimiser's model gave, so its size is a lower limit. Stiff vibrations are the harmonic ones above 1300 cm⁻¹, of the atoms around the reacting bonds alone. Atoms' moments are Hirshfeld's. A slab's gap and edges are those of the whole thin slab at its k-points, surface states and underside included, so they aren't the material's own. Those points omit Γ, so they can overstate even the slab's gap, and serve only to compare states. Where a molecule has no bound empty level, its LUMO is a state of its box. The dipole is the whole cell's, and is positive where its positive end is on top.", "in_order": [{"state": "the surface before the step", "is": "a minimum", "bonded_neighbours_Å": {"Si1": "C23 1.88, C15 1.88, C13 1.88", "Si5": "C19 1.88, C15 1.88, C18 1.88"}, "bader_charges_e": {"Si1": 2.16, "Si5": 2.16}, "moments_muB": {"cell": -2.0, "Si1": -0.61, "Si5": -0.61, "C15": -0.11}, "gap_eV": {"r²SCAN+rVV10": 1.67, "HSE06-D3(BJ)": 2.09}, "band_edges_from_the_vacuum_eV": {"r²SCAN+rVV10": {"highest_filled": -5.28, "lowest_empty": -3.61}, "HSE06-D3(BJ)": {"highest_filled": -5.52, "lowest_empty": -3.43}}, "dipole_e_Å": -1.01}, {"state": "the arriving gas", "is": "a molecule of N₂", "stiff_vibrations_per_cm": [2432], "bonded_neighbours_Å": {"N119": "N120 1.09", "N120": "N119 1.09"}, "bader_charges_e": {"N119": 0.0, "N120": 0.0}, "homo_lumo_gap_eV": {"r²SCAN+rVV10": 9.16, "HSE06-D3(BJ)": 10.84}}, {"state": "the adsorbed complex", "is": "a minimum off the path, the lowest that was found with the gas whole, which may lie at another site", "energy_eV": -0.12, "lengths_Å": {"N120–Si1": 1.88, "N119–Si1": 2.86}, "stiff_vibrations_per_cm": [1882], "bonded_neighbours_Å": {"Si1": "C15 1.84, C13 1.86, C23 1.86, N120 1.88", "N119": "N120 1.14", "N120": "N119 1.14, Si1 1.88"}, "bader_charges_e": {"Si1": 2.89, "N119": 0.03, "N120": -0.63, "sum over the atoms from the gas": -0.6}, "moments_muB": {"cell": 0.0, "Si5": -0.43, "N119": 0.39, "N120": 0.14}, "gap_eV": {"r²SCAN+rVV10": 1.06, "HSE06-D3(BJ)": 1.49}, "dipole_e_Å": -1.12}, {"state": "the path's start", "is": "a minimum", "energy_eV": -0.08, "lengths_Å": {"N119–Si5": 3.9, "N120–Si1": 3.85}, "stiff_vibrations_per_cm": [2419], "bonded_neighbours_Å": {"Si1": "C23 1.88, C13 1.88, C15 1.88", "Si5": "C19 1.88, C15 1.88, C18 1.88", "N119": "N120 1.09", "N120": "N119 1.09"}, "bader_charges_e": {"Si1": 2.17, "Si5": 2.17, "N119": -0.01, "N120": -0.01, "sum over the atoms from the gas": -0.02}, "moments_muB": {"cell": -2.0, "Si1": -0.59, "Si5": -0.59, "C15": -0.11}, "gap_eV": {"r²SCAN+rVV10": 1.6, "HSE06-D3(BJ)": 2.03}, "dipole_e_Å": -1.0}, {"state": "the saddle", "is": "a saddle", "energy_eV": 0.01, "lengths_Å": {"N119–Si5": 2.8, "N120–Si1": 2.8}, "imaginary_wavenumber_per_cm": 109, "stiff_vibrations_per_cm": [2184], "bonded_neighbours_Å": {"Si1": "C15 1.87, C23 1.87, C13 1.88", "Si5": "C15 1.87, C19 1.87, C18 1.88", "N119": "N120 1.11", "N120": "N119 1.11"}, "bader_charges_e": {"Si1": 2.25, "Si5": 2.25, "N119": -0.09, "N120": -0.09, "sum over the atoms from the gas": -0.18}, "moments_muB": {"cell": 0.0, "Si1": -0.41, "Si5": 0.41}, "gap_eV": {"r²SCAN+rVV10": 1.59, "HSE06-D3(BJ)": 1.98}, "dipole_e_Å": -1.04}, {"state": "the path's end", "is": "a minimum", "energy_eV": -0.63, "lengths_Å": {"N119–Si5": 1.96, "N120–Si1": 1.96}, "stiff_vibrations_per_cm": [1530], "bonded_neighbours_Å": {"Si1": "C15 1.84, C13 1.88, C23 1.89, N120 1.96", "Si5": "C15 1.84, C18 1.88, C19 1.89, N119 1.96", "N119": "N120 1.22, Si5 1.96", "N120": "N119 1.22, Si1 1.96"}, "bader_charges_e": {"Si1": 2.78, "Si5": 2.78, "N119": -0.62, "N120": -0.62, "sum over the atoms from the gas": -1.25}, "gap_eV": {"r²SCAN+rVV10": 1.49, "HSE06-D3(BJ)": 2.39}, "dipole_e_Å": -1.17}]}, "structures": {"about": "Positions in Å of the reacting groups and the atoms that hold them, with the vacuum along +z. The slab is periodic in its plane, so two bonded atoms may be printed a cell apart. The minima and saddles are r²SCAN+rVV10's.", "the path's start": "Si1 1.78 0.00 15.22; Si5 1.78 3.08 15.22; C13 3.56 0.00 14.63; C15 0.88 1.54 14.62; C18 3.56 3.07 14.63; C19 0.88 4.62 14.63; C23 0.88 -1.55 14.63; N119 1.65 2.10 18.99; N120 1.72 1.01 18.94", "the saddle": "Si1 1.77 -0.02 15.20; Si5 1.77 3.09 15.20; C13 3.56 0.00 14.63; C15 0.89 1.54 14.65; C18 3.56 3.08 14.63; C19 0.88 4.63 14.62; C23 0.88 -1.56 14.62; N119 1.85 2.09 17.81; N120 1.84 0.98 17.82", "the path's end": "Si1 1.76 0.10 15.21; Si5 1.76 2.98 15.20; C13 3.56 0.01 14.64; C15 0.85 1.54 14.50; C18 3.56 3.06 14.64; C19 0.90 4.58 14.69; C23 0.90 -1.51 14.69; N119 1.96 2.15 16.97; N120 1.96 0.93 16.97"}, "notes_on_the_results": {"doubts": ["The total spin changes between the path's start and the saddle. The crossing between the spin states wasn't calculated, and may lie higher or slow the step.", "The total spin changes between the reactants apart and the adsorbed complex. The crossing between the spin states wasn't calculated, and may lie higher or slow the step.", "The program warned of the electronic state or energy of the surface before the step (changed order).", "The program warned of the electronic state or energy of the saddle (changed order)."]}, "run_times": ["relaxations with the learned potential PET-MAD and D3(BJ) (118 atoms): 30 s on 8 vCPUs (Intel Xeon).", "r²SCAN+rVV10 relaxation in our DFT code, with the learned potential PET-MAD choosing the steps, 7 runs (118 to 120 atoms): 130 to 390 s each on 16 vCPUs (AMD EPYC).", "r²SCAN+rVV10 single point in our DFT code, with a search for lower electronic states, 10 runs (118 to 120 atoms): 111 to 442 s each on 16 vCPUs (AMD EPYC, Intel Xeon).", "search for the step's paths with the learned potential PET-MAD and D3(BJ) (120 atoms): 1,859 s on 16 vCPUs (Intel Xeon).", "r²SCAN+rVV10 relaxation of a molecule in our DFT code, with the learned potential PET-MAD choosing the steps (2 atoms): 23 s on 8 vCPUs (AMD EPYC).", "r²SCAN+rVV10 single point of a molecule in our DFT code, with a search for lower electronic states (2 atoms): 21 s on 8 vCPUs (AMD EPYC).", "r²SCAN+rVV10 search for saddles and their ends in our DFT code, with the learned potential PET-MAD choosing the steps (120 atoms): 29,407 s on 16 vCPUs (Intel Xeon).", "rev-vdW-DF2 single point of a molecule in our DFT code, with a search for lower electronic states (2 atoms): 19 s on 8 vCPUs (AMD EPYC).", "RPBE single point of a molecule in our DFT code, with a search for lower electronic states (2 atoms): 11 s on 8 vCPUs (AMD EPYC).", "HSE06-D3(BJ) single point of a molecule in our DFT code, with a search for lower electronic states (2 atoms): 18 s on 8 vCPUs (AMD EPYC).", "rev-vdW-DF2 single point in our DFT code, with a search for lower electronic states, 2 runs (118 to 120 atoms): 92 to 153 s each on 16 vCPUs (AMD EPYC).", "RPBE single point in our DFT code, with a search for lower electronic states, 2 runs (118 to 120 atoms): 91 to 171 s each on 16 vCPUs (AMD EPYC, Intel Xeon).", "HSE06-D3(BJ) single point in our DFT code, with a search for lower electronic states (118 atoms): 13 s on one H200.", "rev-vdW-DF2 single points on 3 structures in our DFT code, with a search for lower electronic states (120 atoms): 340 s on 16 vCPUs (AMD EPYC).", "RPBE single points on 3 structures in our DFT code, with a search for lower electronic states (120 atoms): 533 s on 16 vCPUs (Intel Xeon).", "HSE06-D3(BJ) single points on 3 structures in our DFT code, with a search for lower electronic states (120 atoms): 47 s on one H100.", "r²SCAN+rVV10 force constants by finite differences in our DFT code, 5 runs (118 to 120 atoms): 509 to 5,460 s each on 16 vCPUs (AMD EPYC, Intel Xeon).", "r²SCAN+rVV10 force constants by finite differences in our DFT code (2 atoms): 45 s on 8 vCPUs (AMD EPYC).", "HSE06-D3(BJ) single point in our DFT code, with a search for lower electronic states (120 atoms): 17 s on one H100.", "ωB97M-V single point in our DFT code, with a search for lower electronic states (120 atoms): 59 s on one H100."]}